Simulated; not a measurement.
{"formula": "C10H15N5O6PbS2", "space_group": "P-1", "property": "relaxed structure and formation energy", "method": {"name": "r²SCAN+rVV10", "program": "dft", "known_error": "On molecular and organic crystals with hydrogen in our tests, none with a Hubbard U, it put 14 formation energies 0.1 eV per atom below their measured enthalpies, and made volumes 5% too small, on average. Its competing phases and elements may have used any of our builds. Put on one zero, their energies agreed within 0.13 meV per atom in nine of ten, but about one magnetic run in fifty ended in another state."}, "notes": ["The values with spin–orbit coupling rest on a further run, with no atom moved. All the others leave it out.", "The hull is built from a list of measured and predicted phases of these elements, in the same method. Most of those were relaxed by a learned potential and then loosely by DFT, which in a few left the potential's cell as it was.", "Without spin–orbit coupling, which lowers free atoms of Tl, Pb, Bi and Po, the cohesive energy is too high.", "The formation energy leaves out zero-point energy, which matters with so much hydrogen, and in our tests those of compounds rich in N–H bonds lay 0.06 to 0.19 eV per atom below their measured enthalpies.", "The cohesive energy is relative to free atoms, and not to free molecules.", "An organic compound can lie far above the hull and still keep, since its bonds change only over high barriers.", "The groups are judged by their atoms' distances, and leave out bonds to metals.", "A label such as C1 counts that element's sites, in the structure's order.", "The formation energy is relative to fcc Pb, graphite, O₂ molecules, N₂ molecules, H₂ molecules and orthorhombic S₈.", "Our list of phases has no other structure of this formula, so none was compared.", "In a crystal of molecules, the gap in r²SCAN+rVV10 was typically 35 to 45% narrower than by G₀W₀ in our tests."], "values": {"formation_energy_eV_per_atom": -0.444, "energy_above_hull_meV_per_atom": 166, "cohesive_energy_eV_per_atom": 4.61, "band_gap_eV": 2.4, "gap_is_direct": false, "least_direct_gap_eV": 2.54, "density_g_per_cm3": 2.42, "volume_Å3_per_atom": 10.09, "magnetic_order": "none", "formation_energy_with_spin_orbit_eV_per_atom": -0.436, "band_gap_with_spin_orbit_eV": 2.39, "least_direct_gap_with_spin_orbit_eV": 2.53, "covalent_groups_of_non_metals_per_formula_unit": {"C6H6N4S2": 1, "C4H5NO4": 1, "H2O": 2}, "dimensions_of_bonding": 0, "is_polar": false, "nearest_neighbours_Å": {"O–H": 0.98, "N–H": 1.01, "C–H": 1.08, "C–O": 1.24, "C–N": 1.32, "C–C": 1.36, "C–S": 1.72, "Pb–N": 2.43}, "neighbours": {"Pb": "3 N (1 at 2.43, 1 at 2.56 and 1 at 2.58 Å) and 3 O (2 at 2.57 and 1 at 2.86 Å)", "C1 and C4": "2 N at 1.32 to 1.34 Å (125° apart) and 1 S at 1.75 Å", "C2 and C7": "2 O at 1.24 to 1.28 Å (125° apart) and 1 C at 1.52 Å", "C3 and C6": "2 C at 1.36 to 1.45 Å and 1 N at 1.38 Å", "C5 and C9": "1 H at 1.08 Å, 1 C at 1.36 Å and 1 S at 1.72 Å (C–C–S 110°)", "C8 and C10": "2 H at 1.09 to 1.10 Å (107° apart), 1 N at 1.46 Å and 1 C at 1.52 Å (N–C–C 112 to 113°)", "O1": "1 C at 1.27 Å and 1 Pb at 2.57 Å (C–O–Pb 114°)", "O2": "1 C at 1.28 Å and 2 Pb at 2.57 and 2.86 Å", "O3 and O5": "1 C at 1.24 Å", "O4 and O6": "2 H at 0.98 to 0.99 Å (102 to 104° apart)", "N1 and N4": "2 H at 1.01 to 1.02 Å (119 to 121° apart) and 1 C at 1.33 to 1.34 Å", "N2 and N3": "2 C at 1.32 to 1.38 Å (111 to 112° apart) and 1 Pb at 2.56 to 2.58 Å", "N5": "1 H at 1.03 Å, 2 C at 1.46 Å (C–N–C 112°) and 1 Pb at 2.43 Å", "H1, H2, H4, H6 and H10": "1 N at 1.01 to 1.03 Å, facing 1 O at 1.77 to 1.93 Å (N–H···O 155 to 163°)", "H3, H9 and H11": "1 O at 0.98 Å, facing 1 O at 1.75 to 1.80 Å (O–H···O 160 to 175°)", "H5, H8, H12, H13, H14 and H15": "1 C at 1.08 to 1.10 Å", "H7": "1 O at 0.99 Å, facing 1 O at 1.73 Å (O–H···O 175°)", "S1 and S2": "2 C at 1.72 to 1.75 Å (90° apart)"}, "lowest_mixture_of_other_formulas": [{"formula": "NH4CH2O2N", "space_group": "Ibam", "share_of_atoms": 0.383, "formation_energy_eV_per_atom": -0.731, "structure_is_from": "the Materials Project"}, {"formula": "(NH4)2SO4", "space_group": "Pna2_1", "share_of_atoms": 0.316, "formation_energy_eV_per_atom": -0.92, "structure_is_from": "the Materials Project"}, {"formula": "C", "share_of_atoms": 0.222}, {"formula": "PbS", "space_group": "Fm-3m", "share_of_atoms": 0.051, "formation_energy_eV_per_atom": -0.671, "structure_is_from": "the Materials Project"}, {"formula": "N2", "space_group": "P4_2/mnm", "share_of_atoms": 0.015, "formation_energy_eV_per_atom": -0.047, "structure_is_from": "the Materials Project"}, {"formula": "(NH4)2S5", "space_group": "P2_1/c", "share_of_atoms": 0.014, "formation_energy_eV_per_atom": -0.3, "structure_is_from": "the Materials Project"}], "energy_above_that_mixture_meV_per_atom": 166}, "structure": {"cell": {"a": 8.902, "b": 9.696, "c": 10.596, "alpha": 76.69, "beta": 68.03, "gamma": 69.01}, "sites": [["Pb", "2i", 0.0399, 0.2298, 0.4226], ["C", "2i", 0.1468, 0.2392, 0.7099], ["C", "2i", 0.1675, 0.0958, 0.1269], ["C", "2i", 0.2346, 0.4014, 0.5342], ["C", "2i", 0.2566, 0.4799, 0.1813], ["C", "2i", 0.2565, 0.4531, 0.6335], ["C", "2i", 0.2678, 0.4628, 0.3917], ["C", "2i", 0.2904, 0.8991, 0.5139], ["C", "2i", 0.2827, 0.9906, 0.2072], ["C", "2i", 0.3475, 0.5692, 0.3302], ["C", "2i", 0.4038, 0.9652, 0.385], ["O", "2i", 0.0739, 0.2197, 0.1723], ["O", "2i", 0.1343, 0.9755, 0.5571], ["O", "2i", 0.1678, 0.0536, 0.0245], ["O", "2i", 0.2503, 0.6714, 0.8371], ["O", "2i", 0.3576, 0.7761, 0.5687], ["O", "2i", 0.4236, 0.8326, 0.8832], ["N", "2i", 0.0826, 0.1286, 0.7801], ["N", "2i", 0.1724, 0.2812, 0.5774], ["N", "2i", 0.2151, 0.4129, 0.308], ["N", "2i", 0.2229, 0.4559, 0.0775], ["N", "2i", 0.311, 0.0679, 0.2957], ["H", "2i", 0.0869, 0.0541, 0.7242], ["H", "2i", 0.0833, 0.0959, 0.8781], ["H", "2i", 0.1272, 0.7125, 0.8554], ["H", "2i", 0.1628, 0.3789, 0.094], ["H", "2i", 0.22, 0.9072, 0.2697], ["H", "2i", 0.2528, 0.516, -0.0155], ["H", "2i", 0.2947, 0.7043, 0.7388], ["H", "2i", 0.3063, 0.5428, 0.6235], ["H", "2i", 0.3339, 0.9096, 0.938], ["H", "2i", 0.3879, 0.1318, 0.233], ["H", "2i", 0.3631, 0.772, 0.8723], ["H", "2i", 0.4033, 0.6202, 0.3744], ["H", "2i", 0.4029, 0.931, 0.1357], ["H", "2i", 0.4615, 0.0283, 0.4164], ["H", "2i", 0.507, 0.8746, 0.3315], ["S", "2i", 0.2016, 0.3463, 0.788], ["S", "2i", 0.3633, 0.6079, 0.1596]], "relaxed_in": "r²SCAN+rVV10", "before_relaxation": {"source": "a measured one from the Crystallography Open Database", "space_group": "P-1", "cell": {"a": 9.224, "b": 9.853, "c": 10.638, "alpha": 77.07, "beta": 67.41, "gamma": 69.07}, "sites": [["Pb", "2i", 0.0457, 0.2246, 0.4243], ["C", "2i", 0.1525, 0.2362, 0.7099], ["C", "2i", 0.1733, 0.0959, 0.1303], ["C", "2i", 0.2354, 0.3967, 0.535], ["C", "2i", 0.2507, 0.4781, 0.1862], ["C", "2i", 0.2564, 0.4461, 0.6339], ["C", "2i", 0.2666, 0.4569, 0.3947], ["C", "2i", 0.281, 0.9004, 0.5131], ["C", "2i", 0.2855, 0.9939, 0.2072], ["C", "2i", 0.3435, 0.5598, 0.3335], ["C", "2i", 0.3948, 0.9667, 0.3912], ["O", "2i", 0.0809, 0.2154, 0.1777], ["O", "2i", 0.1288, 0.976, 0.5554], ["O", "2i", 0.177, 0.055, 0.0268], ["O", "2i", 0.238, 0.6758, 0.8412], ["O", "2i", 0.3401, 0.7774, 0.5652], ["O", "2i", 0.4259, 0.8329, 0.8814], ["N", "2i", 0.0919, 0.127, 0.7807], ["N", "2i", 0.1755, 0.277, 0.5787], ["N", "2i", 0.2119, 0.4098, 0.3108], ["N", "2i", 0.216, 0.4566, 0.0832], ["N", "2i", 0.3084, 0.0688, 0.2998], ["H", "2i", 0.082, 0.07, 0.736], ["H", "2i", 0.095, 0.098, 0.862], ["H", "2i", 0.1393, 0.72, 0.868], ["H", "2i", 0.162, 0.395, 0.101], ["H", "2i", 0.2393, 0.9162, 0.2599], ["H", "2i", 0.251, 0.497, 0.001], ["H", "2i", 0.268, 0.697, 0.7582], ["H", "2i", 0.2934, 0.5262, 0.6206], ["H", "2i", 0.353, 0.906, 0.914], ["H", "2i", 0.365, 0.126, 0.247], ["H", "2i", 0.376, 0.776, 0.887], ["H", "2i", 0.3841, 0.6027, 0.377], ["H", "2i", 0.3919, 0.9499, 0.142], ["H", "2i", 0.4443, 0.0183, 0.4229], ["H", "2i", 0.4827, 0.8892, 0.34], ["S", "2i", 0.2056, 0.3411, 0.7871], ["S", "2i", 0.3565, 0.6016, 0.1632]]}}, "measured": ["Measured at 295 K: a = 9.224 Å, b = 9.853 Å, c = 10.638 Å, α = 77.07°, β = 67.41° and γ = 69.07° (Du et al., Acta Crystallographica E, 2010; COD 2225335). The relaxed volume is 5.1% smaller. In the measured cell, the relaxed fractional coordinates put every atom but H within 0.18 Å of its measured place, and every H within 0.28 Å. A measured place of H is often rough, above all where it was found with X-rays, which hardly see H and put it too near the atom that it is bonded to."], "notes_on_the_results": {"notes": ["DFT reaches this structure both by itself and after a learned potential has taken the relaxation's first steps. No distortion of lower symmetry was looked for, except any that an order of spins or orbitals brings, so the crystal may be unstable against one.", "Its volume ends 5% smaller than in the measured structure from which it began. The calculation leaves out thermal and zero-point expansion.", "Through its 3 O and 3 N, Pb shares an edge with 1 Pb. That count leaves out C and S.", "The strongest bonds, judged by their lengths, form separate PbC₁₀O₄N₅H₁₁S₂ and H₂O groups, and the shortest contact between those is O–H at 1.73 Å. Between atoms other than H it is O–O at 2.71 Å.", "No moments survive from a start with parallel spins.", "The band gap is indirect, from the zone-boundary point k = (0.5, 0.5, 0) to the zone-boundary point k = (0, 0.5, 0). The least direct gap lies at a point near k = (0.2, 0.45, 0). Here k is in the reciprocal axes of the conventional cell."]}, "run_times": {"relaxation_and_ground_state": ["The learned potential PET-MAD, first guess at the structure, which DFT may not use (78 atoms): 55 s on 4 vCPUs (Intel Xeon).", "r²SCAN+rVV10 single point, 3 runs (78 atoms): from 12 s (12 k-points) to 21 s (18 k-points, spin-polarised) on 16 vCPUs (Intel Xeon), summing to 53 s.", "r²SCAN+rVV10 relaxation, 3 runs (78 atoms): from 37 s (60 k-points, 2 steps) to 63 s (12 k-points, 15 steps) on 16 vCPUs (Intel Xeon), summing to 2.5 min.", "r²SCAN+rVV10 single point with band energies, 2 runs (78 atoms, 18 k-points): 37 s (bands at 44 k-points) and 46 s (bands at 69 k-points) on 16 vCPUs (Intel Xeon).", "r²SCAN+rVV10+SOC single point with band energies (78 atoms, 12 k-points, bands at 13 k-points): 42 s on 16 vCPUs (AMD EPYC).", "Together these used 90 vCPU-minutes."]}}